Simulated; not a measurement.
{"formula": "BaSrNi", "space_group": "P2_1/m", "property": "electric field gradients and quadrupole couplings", "method": {"name": "r²SCAN+rVV10", "program": "our DFT code", "known_error": "In our tests on 74 crystals, none a known magnet or with a U, 83 quadrupole couplings lay typically 10% from the measured ones, but small ones can be far off, and in four salts with nearly degenerate d orbitals Fe's Mössbauer splittings were mostly 1.6 to 3 times too large."}, "notes": ["The gradients are for atoms at rest. Vzz is the tensor's principal value of largest size. A coupling is the size of eQVzz/h, for the isotope's tabulated quadrupole moment Q (Stone, IAEA, INDC(NDS)-0833, 2021).", "The gradient at Ni is less sure than the known error says. In our repeats of gradients over 0.3 × 10²¹ V/m² that passed our other checks, our DFT code's and VASP's sizes differed by over a quarter at 17 of 48 sites of Ni and 12 of 44 of Ir, against 4% of all others.", "The gradients are those of the magnetic state, whose order, uneven filling of the orbitals or slight distortion can give a site a gradient or an asymmetry that the structure's symmetry forbids. Where it makes a site's atoms differ, the largest is given. An NQR line leaves out the hyperfine field of that order, which would split it."], "caution": "Some of these results are doubtful; see the notes after them.", "structure": {"cell": {"a": 7.562, "b": 4.212, "c": 7.925, "beta": 99.12}, "sites": [["Ba", "2e", 0.1749, 0.25, 0.2856], ["Sr", "2e", 0.3548, 0.25, 0.7826], ["Ni", "2e", 0.5474, 0.25, 0.483]], "relaxed_in": "r²SCAN+rVV10", "starting_structure": "a calculated one from the Alexandria database"}, "values": {"sites": {"Ba": {"Vzz_1e21_V_per_m2": -5.32, "asymmetry": 0.15, "Vzz_axis": "towards a neighbouring Ni", "isotope": "137Ba", "quadrupole_coupling_size_MHz": 30.3, "highest_NQR_line_MHz": 15.2}, "Sr": {"Vzz_1e21_V_per_m2": 4.4, "asymmetry": 0.62, "isotope": "87Sr", "quadrupole_coupling_size_MHz": 32.4, "highest_NQR_line_MHz": 5.23}, "Ni": {"Vzz_1e21_V_per_m2": -1.52, "asymmetry": 0.79, "isotope": "61Ni", "quadrupole_coupling_size_MHz": 5.95, "highest_NQR_line_MHz": 3.27}}}, "ground_state": {"method": "r²SCAN+rVV10", "program": "our DFT code", "energy_above_hull_meV_per_atom": 73, "magnetic_order": "antiferromagnetic"}, "notes_on_the_results": {"notes": ["At Sr and Ni, a coarser mesh of k-points may change the gradient by up to a quarter, or by 0.04 × 10²¹ V/m² where it is small.", "The remaining notes are on the crystal's structure and ground state.", "Another structure of this formula, one from Alexandria in space group C2/m, lies 28 meV per atom below the crystal.", "DFT often gives a metal weak moments that the real one lacks, so this one's may not be real."]}, "run_times": {"this_property": ["Our DFT code, r²SCAN+rVV10 single point with electric field gradients, with its SCF unconverged, 2 runs (12 atoms, 384 k-points, spin-polarised): 18 to 31 min each on 16 vCPUs (Intel Xeon).", "Our DFT code, r²SCAN+rVV10 single point with electric field gradients (12 atoms, 384 k-points, spin-polarised): 11 min on 32 vCPUs (Intel Xeon).", "Our DFT code, r²SCAN+rVV10 single point with electric field gradients (12 atoms, 210 k-points, spin-polarised): 18 min on 16 vCPUs (Intel Xeon).", "Together these used 24 vCPU-hours."]}}